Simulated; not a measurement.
{"step": "SiF2CH3* → SiFCH3* + F*", "face": "ZrSi₂(021)", "about": "Part of a network of reactions for the thermal atomic layer deposition of ZrSi2 on itself. The slab was cut from the crystal at rev-vdW-DF2's lattice (a = 3.698, b = 14.789, c = 3.674 Å), and is 8.9 Å thick, with its lowest 56% of atoms held and Si outermost. In rev-vdW-DF2 it had the lowest surface energy, by only 2.8%, of 36 endings of 9 low-index faces that aren't polar, each in its smallest cell, at chemical potentials midway between those of the film's equilibria with its two neighbouring solids. In rev-vdW-DF2's tests of this slab with Cl, CO and an adatom, a finer k-mesh than the energies' moved an energy of adsorption by up to 0.02 eV (1.3%), a wider cell (where the site was the same) by 0.03 eV (2.3%), and more held layers by 0.10 eV (7.1%), where the percentages are of those energies' mean size. By rev-vdW-DF2's static energies this ending would take up more Si even at the film's Si-poor limit, so a lone fragment here binds to a face that would probably be partly covered.", "method": "Plane-wave PAW DFT in our DFT code. rev-vdW-DF2 made the structures and vibrations, from starts that learned potentials proposed, and r²SCAN+rVV10, optB88-vdW and RPBE are single points on those structures. optB88-vdW is close kin to rev-vdW-DF2, so their agreement shows little, and RPBE has no dispersion, so it binds large fragments too weakly. A star marks what is adsorbed. Each fragment is alone in its cell on a clean face, where a film that grows is crowded and rough. Energies are electronic, with no zero-point energy unless they say so. The slab is Zr18Si36, with its lowest 30 atoms held, in a cell of 0.92 nm² by 25 Å, with a dipole correction. Its k-mesh is 2×2 shifted for structures and 3×3 for energies, which are extrapolated from a Gaussian smearing of 0.2 eV. Each energy had a search for lower electronic states. rev-vdW-DF2's also tested for a magnet, and the other methods have spin only where it found one. Wavenumbers are with the slab held still, so by the reduced mass the stretch of a bond to one of its atoms is too low, by up to about half where that atom is much the lighter. Reactants and products are each at their lowest found, and apart, from runs that aren't among those timed here. Atoms count as bonded within 1.22 times the sum of their covalent radii plus 0.1 Å, and hollows of different stacking aren't told apart.", "search": "The learned potential PET-MAD began 18 scans and 40 guesses with the bonds half made, and refined the lowest, which it also tried at 24 other places. Another learned potential climbed from 32 copies of the lowest tops. DFT tried 4 of the lowest paths, and a lower one may exist. Moves between sites and conformers are taken to be faster than the step. One calculator jumped between all these structures, which is the likely cause of any warning on its trajectory's energy.", "known_errors": ["Against 15 barriers of small molecules on Ru, Rh, Ir and NiAl, derived from measurements (three are those of functionals that match molecular beams, one of them RPBE), the mean absolute error was 0.41 eV (46% of the mean size) in rev-vdW-DF2, 0.50 (55%) in r²SCAN+rVV10, 0.35 (39%) in optB88-vdW and 0.16 (18%) in RPBE. On average rev-vdW-DF2 put the 7 from the gas 0.56 eV (77%) too low, the 5 splittings on the surface 0.29 eV (31%) too low and the 3 recombinations 0.28 eV (22%) too high. In rev-vdW-DF2, 29 differences between them of over 0.2 eV (0.87 on average) were 58% off, and 86% had the right sign. So rev-vdW-DF2 missed our pass mark (0.2 eV and 25%, with differences under 50% off and 85% right in sign). RPBE met it. Trends between faces are barely tested. No measured case had a halogen, a precursor or a large ligand, or was on Mo or a silicide.", "A random 162 steps were searched again on PET-MAD alone, about three times as hard and from another seed. In rev-vdW-DF2 its top was over 0.1 eV lower (about 14% of a typical barrier) in 24, and that much higher in 11. Only 10 of the lower ones were converged saddles that lead to the products, and those were at most 0.5 eV lower.", "As a test of the program alone, VASP made r²SCAN+rVV10 single points on the same structures for 1099 steps of smaller fragments without spin. Its barriers differed from our DFT code's by a mean 0.004 eV (0.6% of their mean size), and by at most 0.03."], "outcome": "The top is a saddle that was converged on DFT's forces, with a negative curvature along its mode. DFT relaxations from its two sides gave the structures before and after it. Those could stop at 0.05 eV/Å, so either may be a shelf and no true minimum.", "top_above_the_reactants_eV": {"rev-vdW-DF2": 1.06, "r²SCAN+rVV10": 1.2, "optB88-vdW": 1.09, "RPBE": 1.27, "range": "0.21 eV, 18% of their mean size (0.14 eV without RPBE)"}, "reaction_energy_eV": {"rev-vdW-DF2": 0.1, "r²SCAN+rVV10": 0.07, "optB88-vdW": 0.17, "RPBE": 0.08, "range": "0.10 eV, 95% of their mean size (0.10 eV without RPBE)", "signs": "agree"}, "rates": {"about": "By transition-state theory, at kT/h over the highest in free energy of the top and the two sides, with no tunnelling, diffusion or count of equivalent paths. Where two fragments meet, a constant is per site, and is to be multiplied by both coverages. The adsorbate's atoms vibrate harmonically on a rigid slab, with imaginary modes and those under 50 cm⁻¹ raised to that, which understates the entropy of what is loosely bound.", "°C": [200, 300, 400], "forward": {"rev-vdW-DF2_zero_point_change_to_the_top_eV": -0.04, "rev-vdW-DF2_prefactor_over_the_top_at_300_°C_per_s": "1.7e+12", "log10_rate_constant_per_s": {"rev-vdW-DF2": [1.4, 3.3, 4.6], "r²SCAN+rVV10": [-0.1, 2.0, 3.6], "optB88-vdW": [1.0, 3.0, 4.4], "RPBE": [-0.9, 1.4, 3.0], "range": [2.3, 1.9, 1.6], "range_without_RPBE": [1.5, 1.3, 1.0]}}, "backward": {"rev-vdW-DF2_zero_point_change_to_the_top_eV": -0.01, "rev-vdW-DF2_prefactor_over_the_top_at_300_°C_per_s": "1.7e+12", "log10_rate_constant_per_s": {"rev-vdW-DF2": [2.1, 3.9, 5.1], "r²SCAN+rVV10": [0.3, 2.4, 3.9], "optB88-vdW": [2.5, 4.2, 5.4], "RPBE": [-0.4, 1.8, 3.4], "range": [2.9, 2.4, 2.0], "range_without_RPBE": [2.2, 1.8, 1.5]}}}, "in_rev-vdW-DF2": {"apart": {"SiF2CH3*": "Si to 1 Si and 1 Zr; F to 1 Zr", "SiFCH3*": "Si to 2 Si", "F*": "F to 1 Si and 1 Zr"}, "along_the_path": {"before": {"eV_against_the_top_on_the_structures_mesh": -0.37, "parting_Si5–F6_Å": 1.8, "bonded": "Si to 2 Si and 2 Zr; F to 1 Zr (×2)"}, "top": {"eV_against_the_top_on_the_structures_mesh": 0.0, "parting_Si5–F6_Å": 2.47, "bonded": "Si to 2 Si and 2 Zr; F to 1 Si and 1 Zr; F to 1 Zr"}, "after": {"eV_against_the_top_on_the_structures_mesh": -0.15, "parting_Si5–F6_Å": 2.99, "bonded": "Si to 2 Si and 2 Zr; F to 1 Si and 1 Zr; F to 1 Zr"}}, "at_the_top": {"bonds_to_the_slab_Å": {"Si5–Si(s)": [2.35, 2.43], "Si5–Zr(s)": [3.04, 3.17], "F6–Si(s)": [2.19], "F6–Zr(s)": [2.21], "F7–Zr(s)": [2.52]}, "own_bonds_Å": {"C1–H2": 1.1, "C1–H3": 1.1, "C1–H4": 1.1, "C1–Si5": 1.87, "Si5–F7": 1.7}, "bader_charge_e": -0.78, "bader_charges_e": {"C1": -0.71, "H2": 0.03, "H3": 0.05, "H4": 0.04, "Si5": 1.49, "F6": -0.8, "F7": -0.89}, "work_function_eV": {"clean": 4.95, "with_it": 4.48}, "d_band_centre_of_the_bonded_atoms_when_clean_eV": 1.29, "largest_move_of_a_slab_atom_Å": 0.14, "wavenumbers_cm-1": "166i 86 111 122 136 173 183 199 277 300 330 616 707 754 785 1221 1391 1402 2953 3029 3060", "structure_Å": "C1 0.00 0.00 2.91; H2 0.22 -0.91 3.50; H3 0.82 0.72 3.01; H4 -0.92 0.46 3.30; Si5 -0.23 -0.48 1.12; F6 0.66 1.78 0.71; F7 -1.18 -1.89 1.20; Zr(s) -0.89 -2.22 -1.28; Zr(s) 1.24 0.98 -1.26; Si(s) -1.60 0.57 -0.47; Si(s) 1.69 -1.57 0.12; Si(s) 0.59 3.68 -0.38"}}, "run_times": ["a search for a fragment's poses with the learned potential PET-MAD (61 atoms): 267 s on 16 vCPUs (AMD EPYC).", "a search for a step's saddles with the learned potential PET-MAD (61 atoms): 387 s on 16 vCPUs (Intel Xeon).", "rev-vdW-DF2 search for a saddle and its ends in our DFT code, with the learned potential PET-MAD choosing the steps, 2 runs (61 atoms): 481 to 521 s each on 16 vCPUs (Intel Xeon).", "rev-vdW-DF2 relaxation of a slab in our DFT code (54 atoms): 18 s on 16 vCPUs (AMD EPYC).", "rev-vdW-DF2 single point on a slab in our DFT code, with a search for lower electronic states, 3 runs (54 to 61 atoms): 11 to 249 s each on 16 vCPUs (AMD EPYC, Intel Xeon).", "r²SCAN+rVV10 single point on a slab in our DFT code, with a search for lower electronic states, 2 runs (54 to 61 atoms): 57 to 105 s each on 16 vCPUs (AMD EPYC, Intel Xeon).", "optB88-vdW single point on a slab in our DFT code, with a search for lower electronic states, 2 runs (54 to 61 atoms): 50 to 58 s each on 16 vCPUs (Intel Xeon).", "RPBE single point on a slab in our DFT code, with a search for lower electronic states, 2 runs (54 to 61 atoms): 16 to 31 s each on 16 vCPUs (AMD EPYC).", "searches for saddles and their ends with a learned potential, and not DFT (61 atoms): 21 s on one shared H100.", "rev-vdW-DF2 force constants of an adsorbate by finite differences in our DFT code, 2 runs (61 atoms): 306 to 335 s each on 16 vCPUs (Intel Xeon)."]}